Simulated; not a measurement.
{"formula": "Ba2YCo2F11", "space_group": "P3_2", "property": "effective masses", "method": {"name": "r²SCAN+U without spin–orbit coupling or phonons, as the bare bands' conductivity masses, averaged over each edge's carriers at 300 K", "program": "The DFT code and BoltzTraP2 26.3.1"}, "notes": ["A carrier's mass is the harmonic mean over directions.", "The distance to the next band is the least at one k-point, among the states within 0.1 eV of the edge.", "A density-of-states mass is that of one band with both spins which would hold as many carriers.", "The moments are held in their order, which a real crystal may have lost at 300 K. Another order, even of nearly the same energy, can halve or double a heavy mass.", "Values are capped at 50 mₑ. A heavier mass is only rough, and the interpolation's noise can make it far too light.", "These masses can depend strongly on the U, and with the same U two codes differed by a quarter in one of our tests. Real carriers in such a crystal may hop as small polarons, which are left out.", "The remaining notes are on the crystal's structure and ground state.", "In our tests on five chlorides and bromides, the gap in r²SCAN with a U was up to 1.5 eV too narrow. We have tested no fluoride, whose gap may be several eV too narrow.", "r²SCAN+U can choose the wrong magnetic order, or give one to a crystal that really has none."], "caution": "Some of these results are doubtful; see the notes after them.", "structure": {"cell": {"a": 7.786, "c": 13.29}, "sites": [["Ba", "3a", 0.0107, 0.1373, 0], ["Ba", "3a", 0.2164, 0.508, 0.5365], ["Y", "3a", 0.5596, 0.2173, 0.099], ["Co", "3a", 0.042, 0.7099, 0.0933], ["Co", "3a", 0.4193, 0.0537, 0.5888], ["F", "3a", -0.0193, 0.2482, 0.6982], ["F", "3a", -0.0005, 0.6442, 0.7288], ["F", "3a", 0.1022, 0.658, 0.2369], ["F", "3a", 0.157, 0.3091, 0.2058], ["F", "3a", 0.1436, 0.0655, 0.8202], ["F", "3a", 0.2555, 0.6596, 0.0529], ["F", "3a", 0.2898, 0.2154, 0.6239], ["F", "3a", 0.4027, 0.011, 0.2153], ["F", "3a", 0.5595, 0.496, 0.0704], ["F", "3a", 0.5049, 0.1132, 0.4369], ["F", "3a", 0.6213, 0.2935, 0.925]], "relaxed_in": "r²SCAN+U (U = 2.3 eV on Co)", "starting_structure": "a calculated one from the Materials Project"}, "values": {"electron_mass_mₑ": "over 50", "electron_masses_by_direction_mₑ": {"in the ab plane": "over 50", "along c": "over 50"}, "electron_density_of_states_mass_mₑ": 27, "effective_density_of_conduction_states_at_300_K_per_cm3": 3.6e+21, "conduction_bottom_at": "M", "distance_to_the_next_conduction_band_of_its_spin_eV": 0.0, "distance_to_the_conduction_bottom_of_the_other_spin_eV": 0.16, "hole_mass_mₑ": "over 50", "hole_masses_by_direction_mₑ": {"in the ab plane": "over 50", "along c": "over 50"}, "hole_density_of_states_mass_mₑ": 24, "effective_density_of_valence_states_at_300_K_per_cm3": 3e+21, "valence_top_at": "M", "distance_to_the_next_valence_band_of_its_spin_eV": 0.0, "distance_to_the_valence_top_of_the_other_spin_eV": 0.15}, "ground_state": {"method": "r²SCAN+U", "program": "dft", "energy_above_hull_meV_per_atom": 69, "magnetic_order": "ferrimagnetic"}, "notes_on_the_results": {"notes": ["Electrons, whose edge lies at M: 10000 mₑ in the ab plane and 4600 along c, with a harmonic mean of 7300. Their density-of-states mass, that of one band with both spins which would hold as many carriers as all their valleys do, is 27.2 mₑ. At the edge's own wavevector, the next band of its spin lies 0.01 eV higher. Among the states within 0.1 eV of the edge, that vertical distance falls to zero. The other spin's edge lies about 0.16 eV higher.", "Holes, whose edge lies at M: 2000 mₑ in the ab plane and 1400 along c, with a harmonic mean of 1800. Their density-of-states mass, that of one band with both spins which would hold as many carriers as all their valleys do, is 24.4 mₑ. At the edge's own wavevector, the next band of its spin lies 0.01 eV lower. Among the states within 0.1 eV of the edge, that vertical distance falls to zero. The other spin's edge lies about 0.15 eV lower.", "The remaining notes are on the crystal's structure and ground state.", "The crystal's relaxation moved far from the starting structure.", "Its opposed Co moments are equal, as in an antiferromagnet, and it counts as ferrimagnetic only because no symmetry relates their sites."], "on_the_method": {"known_error": "We have no test on magnets or on bands as narrow as its electrons' and holes', whose masses depend strongly on the functional and the U, and whose real carriers often hop as small polarons."}}, "run_times": {"this_property": ["r²SCAN+U single point with band energies, 6 runs (48 atoms, 72 k-points, spin-polarised): from 64 s (bands at 32 k-points) to 11 min (bands at 160 k-points) on 16 vCPUs, summing to 34 min.", "BoltzTraP2, band interpolation and Boltzmann transport (48 atoms, 18 bands, 17 irreducible k-points): 6 s on 4 vCPUs (AMD EPYC).", "Together these used 9.1 vCPU-hours."]}}